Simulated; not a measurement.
{"formula": "BaTaF7", "space_group": "Pa-3", "property": "point defect", "of": {"defect": "La on Ba's site", "site": ["Ba", "4b", 0.5, 0.5, 0.5]}, "method": {"name": "r²SCAN supercell at one k-point, searched from several starting structures in PBEsol, relaxed in VASP, given its energies by single points in our DFT code, corrected for its size, and set against HSE06's band edges", "program": "VASP 6.6.1 for the supercells' structures, with our DFT code for their energies, our DFT code for the band edges and the permittivity, and pydefect 0.10.1 for the correction", "known_error": "Twenty donors' levels were 0.15 eV from measured ones on average, but the seven deeper than 0.1 eV were 0.4 off and the worst 1.4; formation energies were 0.5 eV off for Schottky and Frenkel pairs, nearly all in halides, and a like calculation of neutral oxygen vacancies was 0.8 eV off. All those tests but the oxygen vacancies' had VASP's energies for the supercells, and not our DFT code's. The cells weren't relaxed again in our DFT code, which would usually change the energies only slightly."}, "notes": ["Charges from +1 to −1 were calculated, in a supercell of 72 atoms whose images lie 9.9 Å apart. There, at one mean-value k-point, away from Γ, VASP relaxed twelve defect structures with PBEsol, and then, with r²SCAN, the best at each charge that the defect held. A relaxation stops, often at its first step in the second functional, once it is predicted to gain under 4 meV more in the first or 8 meV in the second, and that gain is counted. One that runs out of steps may have up to 50 meV left. The size correction (after Kumagai and Oba) uses a static permittivity of 10.0. Of two sites it is on the one that is lowest at a charge of +1, by 0.11 eV in PBEsol. Its other charges were started only there, and on another site its levels may differ.", "The remaining notes are on the crystal's structure and ground state.", "The gap of a halide in r²SCAN is typically 25 to 35% too narrow, by our tests."], "caution": "Some of these results are doubtful; see the notes after them.", "structure": {"cell": {"a": 9.908}, "sites": [["Ba", "4a", 0, 0, 0], ["Ba", "4b", 0.5, 0.5, 0.5], ["Ta", "8c", 0.2234, 0.2234, 0.2234], ["F", "8c", 0.3358, 0.3358, 0.3358], ["F", "24d", 0.0529, 0.1178, 0.2561], ["F", "24d", 0.1008, 0.1348, 0.7747]], "relaxed_in": "r²SCAN", "starting_structure": "a calculated one from the Materials Project"}, "values": {"host_band_gap_eV": 8.06, "stable_charges": [1, 0], "further_charges_may_be_stable": true, "transition_levels": [{"charges": "+1/0", "above_valence_band_eV": null, "below_conduction_band_eV": null}], "formation_energy_with_fermi_level_at_valence_band_top_eV": {"+1": -5.94, "0": null}, "formation_energy_with_fermi_level_in_mid_gap_eV": -1.91, "growth_for_these_energies": {"favours_the_defect": "most", "chemical_potentials_from_elements_at_0_K_eV": {"La": -5.6, "Ba": -5.56}, "in_equilibrium_with": ["solid TaF₅ from the Materials Project", "solid LaF₃ from the Materials Project", "solid Ta₂F₅ (structure by analogy)"]}, "unpaired_electrons": {"+1": 0, "0": 1}}, "ground_state": {"method": "r²SCAN", "program": "our DFT code", "energy_above_hull_meV_per_atom": 0, "magnetic_order": "none"}, "notes_on_the_results": {"notes": ["Aligned by the mean electrostatic potential, HSE06's valence-band top lies 1.09 eV below r²SCAN's, and its conduction-band bottom 0.48 eV above r²SCAN's, whose gap is 6.49 eV with the supercell's settings. These values leave out spin–orbit coupling, which narrows the ground state's gap by 0.06 eV. Unless it is said below, a deep level stays put while those edges move, so its depth changes by that edge's shift.", "The formation energies and levels are from single points in our DFT code with r²SCAN, at the same k-point, on the structures that VASP relaxed: the perfect cell's and the defect's at charges of +1, 0 and −1, and also as the trapped electron distorts it. The elements' energies are our DFT code's too, as the chemical potentials are. The structures, the spins, the orbitals that decide which states count and the relaxation that follows a capture are VASP's. So are r²SCAN's own gap and band edges above.", "It isn't known whether the defect can turn negative.", "At a charge of +1, it has 14 F at 2.48 to 3.27 Å, where Ba had 14 F at 2.73 to 3.19 Å. At a charge of 0 the defect has the localised electron. 99% of its orbital is on one La. The La's 14 bonds to F, of 2.48 to 3.27 Å, change by between −0.10 and +0.24 Å.", "The following capture's numbers are only for information, and aren't settled, since the energy of one of its two charges isn't. At a charge of 0 the defect can capture a hole from the valence-band top, which frees 5.72 eV. The atoms then move, by 4.3 amu^½ Å in mass-weighted distance, and give 1.54 eV to phonons, so the emission peaks at 4.18 eV. Of that relaxation, 0.57 eV is the correction for the cell's size, mostly for the ions' polarisation beyond it. The motion and its forces are only those within the cell. By the forces that set off that motion, the phonons' mean energy is 46 meV, and so the Huang–Rhys factor is 33. That makes the band 0.62 eV wide at half its height in the cold, and 0.74 eV at 300 K. The two states' parabolas cross 2.8 eV up, which is the classical barrier to capture without light. Any error in HSE06's gap passes into these energies.", "Where La has a partly filled d or f shell, its levels are less sure, since r²SCAN misplaces such a shell. At a charge of −1 the extra electrons spread widely from each of the search's usual starting structures that settled in PBEsol, whose conduction band lies too low. A DX centre isn't ruled out.", "At a charge of 0 the electron settles on La, whose empty 4f levels r²SCAN puts too low, so that charge's energy and levels aren't settled.", "These numbers aren't settled, and are only for information. With the Fermi level at the valence-band top, the formation energy came out at −0.23 eV at a charge of 0. A localised carrier's energy is from an orbital of the distorted cell without it, and moves with its band edge from r²SCAN to HSE06. Counted from the valence-band top, the runs put the level (+1/0) at 5.72 eV.", "F₂ is taken as no richer than at 1000 K and 1 bar, and all else is at 0 K. With the Fermi level less than 5.94 eV above the valence-band top its energy is below zero, so it would form until it had pushed the Fermi level back.", "Only the nearest neighbours are listed, so longer bonds may be left out. HSE06 often makes so wide a gap too narrow, by a few tenths of an eV or, in the widest, by over 2 eV, so levels may lie further from one edge or both than is given, and one just inside the true gap may be missed. The edges' error also passes into the formation energies of charged states, and of those with a shallow or localised carrier.", "Since r²SCAN puts La's 4f levels too low, the charge of 0 may not be stable at all.", "The remaining notes are on the crystal's structure and ground state.", "Learned potentials relaxed some other structures of this formula and put them higher, and DFT didn't calculate them, so one may still be lower."]}, "run_times": {"this_property": ["Our DFT code, r²SCAN single point (72 atoms, 3×3×3 k-mesh): 11 s on 16 vCPUs (AMD EPYC).", "Our DFT code, HSE06 single point with band energies (72 atoms, 2×2×2 k-mesh, bands at 2 k-points): 5.7 min on 32 vCPUs (AMD EPYC).", "Our DFT code, r²SCAN single point with band energies (72 atoms, 3×3×3 k-mesh, bands at 4 k-points): 15 s on 16 vCPUs (AMD EPYC).", "Our DFT code, r²SCAN DFPT Γ-point phonons, permittivity and Born charges with their ground state (72 atoms, 3×3×3 k-mesh, further k-points of its own for the field's response): 5.8 min on 16 vCPUs (AMD EPYC).", "pydefect, finite-size charge corrections, 18 runs: 2 to 4 s each on 4 vCPUs, summing to 46 s.", "Our DFT code, r²SCAN single point, 5 runs (72 atoms, 1 k-point): from 42 s to 4.8 min (spin-polarised) on 4 vCPUs (Intel Xeon), summing to 8.1 min.", "Our DFT code, r²SCAN single point with band energies (72 atoms, 3×3×3 k-mesh, bands at 11 k-points): 3.0 min on 4 vCPUs (Intel Xeon).", "Its runs, timed or not, include those on the perfect crystal, and any on an element, but not those behind its hull of competing phases."]}}